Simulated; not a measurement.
{"fragment": "CoCp", "formula": "CoC5H5", "covered_by": "Si*, 16 in the cell, or 13.7 a nm²", "abbreviations": {"Cp": "cyclopentadienyl, C5H5"}, "face": "CoSi(100)", "about": "Part of a network of reactions for the thermal atomic layer deposition of CoSi on itself. The slab was cut from the crystal at rev-vdW-DF2's lattice (a = 4.419 Å), and is 7.5 Å thick, with its lowest 50% of atoms held and Co and Si outermost. In rev-vdW-DF2 it had the lowest surface energy, by only 1 to 3%, of 29 endings of 6 low-index faces that aren't polar, each in its smallest cell, at chemical potentials midway between those of the film's equilibria with its two neighbouring solids. In rev-vdW-DF2's tests of this slab with Cl, CO and an adatom, a finer k-mesh than the energies' moved an energy of adsorption by up to 0.008 eV (0.5%), a wider cell (where the site was the same) by 0.005 eV (0.3%), and more held layers by 0.01 eV (0.7%), where the percentages are of those energies' mean size. The clean slab has no moment in rev-vdW-DF2, but r²SCAN+rVV10 has a magnetic state that is 20 meV an atom lower, which isn't used.", "method": "Plane-wave PAW DFT in our DFT code. rev-vdW-DF2 made the structures and vibrations, from starts that learned potentials proposed, and r²SCAN+rVV10, optB88-vdW and RPBE are single points on those structures. optB88-vdW is close kin to rev-vdW-DF2, so their agreement shows little. RPBE has no dispersion, so it binds large fragments too weakly, to the slab and to each other. A star marks what is adsorbed. Energies are electronic, with no zero-point energy unless they say so. PET-MAD ran with D3 dispersion. The slab is Co48Si48, with its lowest 48 atoms held, in a cell of 1.17 nm² by 25 Å, with a dipole correction. Its k-mesh is 2×2 shifted for structures and 3×3 for energies, which are extrapolated from a Gaussian smearing of 0.2 eV. Each energy had a search for lower electronic states. rev-vdW-DF2's also tested for a magnet, and the other methods have spin only where it found one. In a bond or a structure the slab's atoms are marked (s) and the layer's (l), and z is from the slab's highest atom under the layer alone. Atoms count as bonded within 1.22 times the sum of their covalent radii plus 0.1 Å, and hollows of different stacking aren't told apart. Wavenumbers are with the slab held still, so by the reduced mass the stretch of a bond to one of its atoms is too low, by up to about half where that atom is much the lighter. The layer is held still too, so the stretch of a heavy atom's bond to one of its light atoms can be several times too low. The layer serves as the surface. Its atoms stay near their places in the lowest arrangement found in which all touch the slab, and none of the slab's moves by over about 1.8 Å. Each energy is taken against that layer alone. Whatever the equation names is added to the whole layer. Whether such a layer would form, or last at a process's temperature, isn't tested here.", "the_layer_alone_in_rev-vdW-DF2": {"copies_by_their_bonds": {"Si to 1 Co and 1 Si": 6, "Si to 2 Co and 1 Si": 3, "Si to 1 Co": 2, "Si to 2 Co and 2 Si": 2, "Si to 1 Si": 2, "Si to 2 Co and 3 Si": 1}, "contacts_of_bonding_length_between_copies": {"Si–Si": 22}}, "known_errors": ["Against 9 binding energies of H, O and small molecules on Ru, Rh and Ir, derived from measurements, the mean absolute error was 0.33 eV (29% of the mean size) in rev-vdW-DF2, 0.49 (43%) in r²SCAN+rVV10, 0.33 (29%) in optB88-vdW and 0.29 (25%) in RPBE. In rev-vdW-DF2, all of them were too strong. RPBE's error is mostly that of NH₃ and two alkanes, which it binds too weakly or not at all. In rev-vdW-DF2, 7 differences between them of over 0.2 eV (0.61 on average) were 25% off, and 100% had the right sign. So rev-vdW-DF2 missed our pass mark (0.2 eV and 25%, with differences under 50% off and 85% right in sign). Trends between faces are barely tested. No measured case had a halogen, a precursor or a large ligand, or was on Mo or a compound.", "In all 26 whole reactions that were checked against tabulated enthalpies (of metal halides, carbonyls and RuO₄), all four methods put the way from the gaseous precursor to the film too far uphill, by a mean 1.6 to 1.9 eV a molecule (47% to 57% of the mean size). Their spread doesn't show this error, and how it's shared among the steps is unknown.", "That check is of clean faces. Among spectators only two values were checked, water's binding among O on Ru and CO's barrier to burning among O on Rh (with 0.44 of a layer, against the measured 0.5), and the mean absolute error was 0.18 eV (20% of the mean size) in rev-vdW-DF2, 0.33 (37%) in r²SCAN+rVV10, 0.18 (21%) in optB88-vdW and 0.27 (30%) in RPBE. These are too few for a pass.", "A lower arrangement may exist. A fragment that is no step's reactant has seldom had such a start.", "Of 161 random states and tops on covered faces, a search twice as long from another seed found one lower by over 0.1 eV for 29 (18%), by 1.12 eV at most, and only a higher one for 25. It found one for 1 of the 2 that had none.", "In 14 random cases with no spin in the narrower cells, VASP's r²SCAN+rVV10 gave the saddles' heights over their two ends within 0.008 eV of this program's on average (1.0% of their mean size), and 0.04 eV at worst."], "search": "The learned potential PET-MAD relaxed 112 starts, and then 96 changes to the lowest. Another learned potential relaxed the lowest again, with more starts. DFT relaxed 5 of the proposed structures.", "reaction": "Co(solid) + 5 CH4(g) → Co(Cp)* + 7.5 H2(g)", "its_energy_eV": {"covered": {"rev-vdW-DF2": 4.38, "r²SCAN+rVV10": 5.26, "optB88-vdW": 4.56, "RPBE": 5.62, "range": "1.24 eV, 25% of their mean size (0.88 eV without RPBE)", "signs": "agree"}, "clean": {"rev-vdW-DF2": 4.28, "r²SCAN+rVV10": 5.01, "optB88-vdW": 4.3, "RPBE": 5.71}}, "rise_from_the_clean_face_eV": {"rev-vdW-DF2": 0.11, "r²SCAN+rVV10": 0.25, "optB88-vdW": 0.27, "RPBE": -0.1, "range": "0.37 eV, 203% of their mean size (0.16 eV without RPBE)", "signs": "differ, but only by RPBE's"}, "in_rev-vdW-DF2": {"bonded": "Co to 4 Si", "bonded_on_the_clean_face": "Co to 3 Co and 2 Si", "bonds_to_the_slab_Å": {"Co1–Si(l)": [2.28, 2.33, 2.38, 2.39]}, "own_bonds_Å": {"Co1–C2": 2.11, "Co1–C4": 2.1, "C2–C4": 1.43, "Co1–C6": 2.1, "C4–C6": 1.43, "Co1–C8": 2.1, "C6–C8": 1.43, "Co1–C10": 2.1, "C2–C10": 1.42, "C8–C10": 1.43}, "bader_charge_e": -0.26, "bader_charges_e": {"Co1": -0.09, "C2": -0.09, "C4": -0.11, "C6": -0.1, "C8": -0.1, "C10": -0.1}, "work_function_eV": {"the_layer_alone": 4.54, "with_it": 3.98}, "wavenumbers_cm-1": "44 72 76 167 178 191 346 352 382 568 576 807 813 815 824 828 891 895 988 992 1039 1040 1106 1240 1334 1337 1399 1406 3121 3129 3136 3142 3150", "structure_Å": "Co1 0.00 0.00 3.08; C2 0.94 1.14 4.58; H3 1.73 1.87 4.39; C4 -0.46 1.40 4.57; H5 -0.93 2.37 4.42; C6 -1.14 0.16 4.83; H7 -2.22 0.03 4.90; C8 -0.15 -0.86 4.98; H9 -0.35 -1.91 5.19; C10 1.14 -0.25 4.83; H11 2.09 -0.76 4.88; Si(l) 1.68 0.10 1.38; Si(l) 0.48 -2.05 2.08; Si(l) -0.04 1.76 1.48; Si(l) -1.83 -0.30 1.74"}, "doubts": ["Some of these results are doubtful; see the notes after them."], "notes_on_the_results": {"doubts": ["Co(Cp)* moves an atom of the slab or the layer by 1.3 Å, so it doesn't simply lie on the face as that was cut."]}, "run_times": ["a search for a fragment's layers with the learned potential PET-MAD (120 atoms): 4,148 s on 16 vCPUs (AMD EPYC).", "anneals by molecular dynamics, and relaxations with a learned potential, and not DFT (112 atoms): 157 s on one shared H100.", "relaxations with a learned potential, and not DFT, 2 runs (112 to 123 atoms): 2 to 20 s each on one shared H100.", "rev-vdW-DF2 relaxation of a slab in our DFT code, 10 runs (112 to 123 atoms): 84 to 1,020 s each on 16 vCPUs (AMD EPYC, Intel Xeon).", "rev-vdW-DF2 single point on a slab in our DFT code, with a search for lower electronic states, 5 runs (112 to 123 atoms): 29 to 1,183 s each on 16 vCPUs (AMD EPYC, Intel Xeon).", "a search for a fragment's poses with the learned potential PET-MAD (123 atoms): 1,100 s on 16 vCPUs (AMD EPYC).", "r²SCAN+rVV10 single point on a slab in our DFT code, with a search for lower electronic states, 2 runs (112 to 123 atoms): 323 to 573 s each on 16 vCPUs (Intel Xeon).", "optB88-vdW single point on a slab in our DFT code, with a search for lower electronic states, 2 runs (112 to 123 atoms): 106 to 139 s each on 16 vCPUs (Intel Xeon).", "RPBE single point on a slab in our DFT code, with a search for lower electronic states, 2 runs (112 to 123 atoms): 55 to 87 s each on 16 vCPUs (Intel Xeon).", "rev-vdW-DF2 force constants of an adsorbate by finite differences in our DFT code, 2 runs (123 atoms): 1,132 to 1,348 s each on 16 vCPUs (Intel Xeon)."]}